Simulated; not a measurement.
{"material": "Hf₂Ga₃ on AlGaN₂(10-10)", "family": "contacts to nitride semiconductors", "design": {"semiconductor": "AlGaN2", "face": "(10-10)", "contact": "Hf2Ga3"}, "name": "Hf₂Ga₃ on AlGaN₂(10-10)", "semiconductor": "AlGaN2", "semiconductor_face": "(10-10)", "contact": "Hf2Ga3", "contact_structure": "relaxed from COD 1522706", "contact_space_group": "Fdd2", "spin": "none, so any magnetic order is left out", "terminating_element": null, "segregated_element": null, "method": "Periodic cells of alternating semiconductor and contact, each with two interfaces and its own orientation of the contact, which takes the strain. The learned potential PET-MAD chose each cell's endings and arrangement. Our DFT code then relaxed all but the semiconductor's middle in r²SCAN (PAW, 480 eV). A barrier joins r²SCAN's Fermi level to the bulk's HSE06 band edges through the electrostatic potential in that middle, with spin–orbit coupling in the valence edge. It is the named face's, and the interface energy is the mean of that face's and the opposite one's. The interface energy is against the bulk semiconductor and the strained contact, whose strain energy is the learned potential's, at the chemical potentials given, which are in the middle of any range that is left free, and against the pure element for any added atoms. That with no reservoir has each cell at the potentials that favour it least, of those that the two crystals allow with the difference between the two mixed elements held as given. A relaxation has settled once its forces are under 0.12 eV/Å and the next step promises under 0.03 eV, or once they are under 0.35 eV/Å and two steps have gained under 0.03 eV.", "check_against_measurements": {"summary": "This method failed its comparison with measurements on such contacts. Against published electron barriers of 13 contacts on GaN and AlN, it was 1.16 eV off (root mean square), though studies of n-type and p-type layers differ by more than that among themselves. Within one study, the difference between two contacts was 1.00 eV off, which is worse than the 0.42 eV of predicting none. AlGaN₂, BN, most compounds and interface energies are unchecked. That comparison came before the search was made to favour stoichiometric faces, and a rerun of most of its cases was still worse than predicting none. The calculated gaps of GaN and AlN are 3.15 and 5.61 eV, against a measured 3.43 (Liu et al., MRS Proceedings) and 6.02 (Physical Review B 82, 075208, 2010). So these values are this method's, and aren't known to be a real contact's.", "properties": {}}, "notes": ["this face is nonpolar, but the ordered crystal's two sides differ, so the barrier is one side's, and is rough, as the potential's slope in the semiconductor's middle is followed in a straight line to the face", "every interface is clean and at 0 K; the search lets the outer 3 to 4 Å of each crystal mix, which for a reactive metal can take up most or all of the contact, as that may be only 11 Å thick", "the search is short and can miss the lowest arrangement, and the barriers have no image lowering or band bending", "the k-mesh is shifted to leave out the zone's centre, so states at a band's very edge aren't sampled; a negative barrier means that the Fermi level lies in the band, and its size is rough", "VASP supplied the band edges' small steps from the k-mesh to the true extrema, and the spin–orbit shift", "the two mixed elements' chemical potentials differ as the energies of formation of AlN and GaN do, or as nearly as the contact allows", "in choosing the cells, any more or less N than a stoichiometric face has was priced at whichever end of the semiconductor's range of chemical potentials favours it least", "AlGaN₂ is an ordered crystal, which stands for the alloy with equal parts"], "caution": "Some of these results are doubtful; see the notes after them.", "electron_barrier_eV": 1.62, "hole_barrier_eV": 2.56, "hse06_band_gap_eV": 4.18, "interface_energy_J_per_m2": 0.96, "interface_energy_with_no_reservoir_J_per_m2": 1.36, "values_are": "means over the cells", "cells_without_a_result": 0, "barrier_standard_error_eV": 0.16, "barrier_standard_error_is": "from the 0.27 eV by which such a contact's cells usually scatter", "chemical_potentials_against_the_elements_eV": {"Al": -2.42, "Ga": -0.47, "N": -0.82, "Hf": -0.7}, "cells": [{"contact_face": "(010)", "contact_strains_percent": [0.8, -6.4], "area_angstrom2": 48.1, "formula": "Al27Ga56Hf22N57", "electron_barrier_eV": 1.71, "hole_barrier_eV": 2.47, "interface_energy_J_per_m2": 0.94, "rough_electron_barrier_at_the_opposite_face_eV": 1.58, "k_mesh": [6, 4, 1], "largest_force_eV_per_angstrom": 0.107, "relaxation_settled": true, "thickest_mixed_layer_angstrom": 2.1, "contact_atoms": 48, "contact_atoms_over_3.6_angstrom_from_the_semiconductors": 30, "structure_from_the_learned_potential": {"lattice_angstrom": [[0.0, 5.098, 0.0], [-9.436, 0.0, 0.0], [0.401, -0.049, 43.857]], "species": ["Ga", "Ga", "Ga", "Ga", "Hf", "Hf", "Ga", "Ga", "Ga", "Hf", "Hf", "Ga", "Hf", "Ga", "N", "N", "N", "Hf", "N", "Al", "N", "N", "Al", "Al", "Ga", "Ga", "N", "N", "N", "Ga", "N", "N", "Al", "Al", "Al", "N", "N", "Ga", "N", "N", "Ga", "Ga", "Al", "N", "Al", "N", "Al", "N", "Ga", "N", "Ga", "N", "Ga", "N", "Al", "N", "Al", "N", "Al", "N", "Ga", "N", "Ga", "N", "Ga", "N", "Al", "N", "Al", "N", "Al", "N", "Ga", "N", "Ga", "N", "Ga", "N", "Al", "N", "Al", "N", "Al", "N", "Ga", "N", "Ga", "N", "Ga", "N", "Al", "N", "Al", "N", "Al", "N", "Ga", "N", "Ga", "N", "Ga", "N", "Al", "Al", "Al", "N", "N", "N", "N", "Ga", "N", "Ga", "Ga", "N", "Al", "Al", "N", "N", "Al", "N", "N", "N", "Ga", "Ga", "N", "Hf", "Ga", "Hf", "Ga", "Ga", "Hf", "Hf", "Ga", "Ga", "Ga", "Ga", "Hf", "Hf", "Ga", "Ga", "Hf", "Hf", "Ga", "Ga", "Ga", "Ga", "Hf", "Hf", "Ga", "Ga", "Hf", "Hf", "Ga", "Ga", "Ga", "Ga", "Hf", "Hf", "Ga", "Ga", "Hf", "Hf"], "cartesian_positions_angstrom": [[-8.111, 2.91, -17.868], [-3.402, 0.37, -17.61], [-0.995, 4.156, -17.616], [-5.698, 1.584, -17.549], [-8.154, 0.362, -17.023], [-3.372, 2.903, -16.936], [-5.853, 4.135, -16.291], [-0.832, 2.037, -15.973], [-8.226, 3.329, -15.056], [-1.534, 4.825, -14.684], [-4.609, 0.761, -14.375], [-4.082, 3.306, -14.45], [-7.993, 0.789, -14.067], [-6.221, 2.921, -13.249], [-2.945, 0.658, -13.205], [-0.286, 0.548, -13.091], [-6.215, 0.744, -13.07], [-1.591, 2.315, -12.906], [-3.005, 3.155, -11.425], [-3.109, 5.053, -11.393], [-0.135, 3.125, -11.413], [-6.296, 3.266, -11.367], [-0.061, 5.011, -11.315], [-6.271, 5.154, -11.298], [-7.927, 2.537, -10.536], [-4.65, 2.546, -10.537], [-7.901, 0.563, -10.484], [-4.667, 0.572, -10.474], [-1.591, 0.564, -10.398], [-1.575, 2.531, -10.226], [-7.878, 3.195, -8.695], [-4.702, 3.2, -8.696], [-4.702, 5.099, -8.638], [-7.87, 5.094, -8.637], [-1.58, 5.106, -8.562], [-1.574, 3.223, -8.506], [-6.289, 0.573, -7.754], [-6.289, 2.545, -7.769], [-9.426, 0.581, -7.713], [-3.158, 0.584, -7.702], [-9.397, 2.54, -7.683], [-3.185, 2.541, -7.68], [-6.29, 0.008, -5.91], [-6.291, 3.204, -5.942], [-3.149, 0.009, -5.881], [-3.153, 3.217, -5.891], [-9.432, 0.009, -5.885], [-9.429, 3.216, -5.893], [-7.864, 2.55, -4.994], [-7.864, 0.584, -4.994], [-4.718, 2.55, -4.994], [-4.718, 0.584, -4.994], [-1.573, 2.55, -4.994], [-1.573, 0.584, -4.994], [-4.718, 0.012, -3.178], [-4.718, 3.217, -3.178], [-1.573, 0.012, -3.178], [-1.573, 3.217, -3.178], [-7.864, 0.012, -3.178], [-7.864, 3.217, -3.178], [-6.291, 2.55, -2.27], [-6.291, 0.584, -2.27], [-3.145, 2.55, -2.27], [-3.145, 0.584, -2.27], [-9.436, 2.55, -2.27], [-9.436, 0.584, -2.27], [-3.145, 0.012, -0.454], [-3.145, 3.217, -0.454], [-9.436, 0.012, -0.454], [-9.436, 3.217, -0.454], [-6.291, 0.012, -0.454], [-6.291, 3.217, -0.454], [-4.718, 2.55, 0.454], [-4.718, 0.584, 0.454], [-1.573, 2.55, 0.454], [-1.573, 0.584, 0.454], [-7.864, 2.55, 0.454], [-7.864, 0.584, 0.454], [-1.573, 0.012, 2.27], [-1.573, 3.217, 2.27], [-7.864, 0.012, 2.27], [-7.864, 3.217, 2.27], [-4.718, 0.012, 2.27], [-4.718, 3.217, 2.27], [-3.145, 2.55, 3.178], [-3.145, 0.584, 3.178], [-9.436, 2.55, 3.178], [-9.436, 0.584, 3.178], [-6.291, 2.55, 3.178], [-6.291, 0.584, 3.178], [-9.436, 0.012, 4.994], [-9.436, 3.217, 4.994], [-6.291, 0.012, 4.994], [-6.291, 3.217, 4.994], [-3.145, 0.012, 4.994], [-3.145, 3.217, 4.994], [-1.572, 2.553, 5.892], [-1.575, 0.588, 5.912], [-7.864, 2.552, 5.889], [-7.868, 0.588, 5.906], [-4.717, 2.551, 5.886], [-4.714, 0.589, 5.905], [-4.707, 5.108, 7.702], [-7.869, 5.107, 7.704], [-1.579, 5.108, 7.712], [-4.711, 3.216, 7.718], [-7.868, 3.214, 7.726], [-1.572, 3.215, 7.734], [-6.286, 0.589, 8.589], [-6.285, 2.545, 8.597], [-0.015, 0.584, 8.639], [-3.152, 2.546, 8.61], [-9.431, 2.546, 8.613], [-3.139, 0.585, 8.654], [-6.275, 5.117, 10.367], [-0.013, 5.126, 10.435], [-6.274, 3.234, 10.43], [-3.175, 3.232, 10.453], [-3.157, 5.131, 10.469], [-9.4, 3.224, 10.472], [-7.85, 0.601, 11.242], [-4.737, 0.629, 11.281], [-7.787, 2.607, 11.423], [-4.764, 2.574, 11.438], [-1.578, 0.548, 11.476], [-1.586, 2.625, 11.605], [-5.08, 0.186, 13.19], [-7.878, 0.349, 13.29], [-3.478, 3.284, 13.689], [-9.169, 2.734, 13.75], [-1.544, 0.315, 13.998], [-6.301, 2.879, 14.489], [-3.954, 1.449, 15.307], [-8.768, 4.236, 15.613], [-1.597, 2.962, 15.576], [-6.292, 0.353, 15.631], [-8.698, 1.613, 16.567], [-3.95, 4.039, 16.591], [-6.896, 3.563, 17.274], [-2.222, 1.055, 17.161], [-5.211, 1.523, 17.964], [-0.574, 4.11, 18.062], [-7.604, 0.339, 18.89], [-2.901, 2.857, 18.928], [-0.546, 1.608, 19.113], [-5.249, 4.144, 19.133], [-7.626, 2.821, 20.044], [-2.887, 0.259, 20.041], [-4.578, 2.286, 20.786], [-9.282, 4.882, 20.803], [-6.336, 0.288, 21.456], [-1.604, 2.842, 21.462], [-8.696, 1.653, 22.456], [-3.963, 4.176, 22.402], [-6.35, 2.902, 22.556], [-1.62, 0.357, 22.572], [-8.69, 4.145, 23.637], [-3.919, 1.554, 23.643], [-6.89, 1.129, 24.248], [-2.288, 3.748, 24.312], [-5.326, 4.053, 24.839], [-0.671, 1.534, 24.933]]}, "structure_relaxed_in_r2scan": {"lattice_angstrom": [[0.0, 5.098, 0.0], [-9.436, 0.0, 0.0], [0.253, 0.064, 43.806]], "species": ["Ga", "Ga", "Ga", "Ga", "Hf", "Hf", "Ga", "Ga", "Ga", "Hf", "Hf", "Ga", "Hf", "Ga", "N", "N", "N", "Hf", "N", "Al", "N", "N", "Al", "Al", "Ga", "Ga", "N", "N", "N", "Ga", "N", "N", "Al", "Al", "Al", "N", "N", "Ga", "N", "N", "Ga", "Ga", "Al", "N", "Al", "N", "Al", "N", "Ga", "N", "Ga", "N", "Ga", "N", "Al", "N", "Al", "N", "Al", "N", "Ga", "N", "Ga", "N", "Ga", "N", "Al", "N", "Al", "N", "Al", "N", "Ga", "N", "Ga", "N", "Ga", "N", "Al", "N", "Al", "N", "Al", "N", "Ga", "N", "Ga", "N", "Ga", "N", "Al", "N", "Al", "N", "Al", "N", "Ga", "N", "Ga", "N", "Ga", "N", "Al", "Al", "Al", "N", "N", "N", "N", "Ga", "N", "Ga", "Ga", "N", "Al", "Al", "N", "N", "Al", "N", "N", "N", "Ga", "Ga", "N", "Hf", "Ga", "Hf", "Ga", "Ga", "Hf", "Hf", "Ga", "Ga", "Ga", "Ga", "Hf", "Hf", "Ga", "Ga", "Hf", "Hf", "Ga", "Ga", "Ga", "Ga", "Hf", "Hf", "Ga", "Ga", "Hf", "Hf", "Ga", "Ga", "Ga", "Ga", "Hf", "Hf", "Ga", "Ga", "Hf", "Hf"], "cartesian_positions_angstrom": [[-7.941, 2.826, -17.816], [-3.244, 0.238, -17.607], [-0.846, 4.058, -17.601], [-5.52, 1.451, -17.525], [-7.997, 0.282, -17.039], [-3.221, 2.764, -16.912], [-5.71, 4.039, -16.317], [-0.663, 1.984, -15.997], [-8.142, 3.396, -15.074], [-1.543, 4.808, -14.666], [-4.62, 0.773, -14.365], [-4.064, 3.309, -14.475], [-8.028, 0.854, -14.078], [-6.205, 2.938, -13.246], [-2.955, 0.649, -13.176], [-0.29, 0.607, -13.077], [-6.237, 0.802, -13.064], [-1.652, 2.339, -12.957], [-3.026, 3.176, -11.394], [-3.122, 5.068, -11.386], [-0.157, 3.162, -11.395], [-6.313, 3.293, -11.35], [-0.085, 5.044, -11.323], [-6.29, 5.181, -11.315], [-7.949, 2.564, -10.552], [-4.668, 2.566, -10.548], [-7.914, 0.591, -10.472], [-4.688, 0.598, -10.462], [-1.608, 0.583, -10.375], [-1.586, 2.549, -10.242], [-7.888, 3.211, -8.682], [-4.712, 3.213, -8.682], [-4.714, 5.112, -8.649], [-7.88, 5.11, -8.651], [-1.59, 5.114, -8.573], [-1.583, 3.23, -8.497], [-6.298, 0.586, -7.746], [-6.3, 2.557, -7.777], [-9.434, 0.59, -7.705], [-3.168, 0.592, -7.694], [-9.408, 2.548, -7.691], [-3.192, 2.548, -7.688], [-6.292, 0.011, -5.921], [-6.292, 3.207, -5.932], [-3.152, 0.01, -5.891], [-3.153, 3.216, -5.883], [-9.433, 0.01, -5.895], [-9.43, 3.216, -5.884], [-7.864, 2.55, -4.994], [-7.864, 0.584, -4.994], [-4.718, 2.55, -4.994], [-4.718, 0.584, -4.994], [-1.573, 2.55, -4.994], [-1.573, 0.584, -4.994], [-4.718, 0.012, -3.178], [-4.718, 3.217, -3.178], [-1.573, 0.012, -3.178], [-1.573, 3.217, -3.178], [-7.864, 0.012, -3.178], [-7.864, 3.217, -3.178], [-6.291, 2.55, -2.27], [-6.291, 0.584, -2.27], [-3.145, 2.55, -2.27], [-3.145, 0.584, -2.27], [-9.436, 2.55, -2.27], [-9.436, 0.584, -2.27], [-3.145, 0.012, -0.454], [-3.145, 3.217, -0.454], [-9.436, 0.012, -0.454], [-9.436, 3.217, -0.454], [-6.291, 0.012, -0.454], [-6.291, 3.217, -0.454], [-4.718, 2.55, 0.454], [-4.718, 0.584, 0.454], [-1.573, 2.55, 0.454], [-1.573, 0.584, 0.454], [-7.864, 2.55, 0.454], [-7.864, 0.584, 0.454], [-1.573, 0.012, 2.27], [-1.573, 3.217, 2.27], [-7.864, 0.012, 2.27], [-7.864, 3.217, 2.27], [-4.718, 0.012, 2.27], [-4.718, 3.217, 2.27], [-3.145, 2.55, 3.178], [-3.145, 0.584, 3.178], [-9.436, 2.55, 3.178], [-9.436, 0.584, 3.178], [-6.291, 2.55, 3.178], [-6.291, 0.584, 3.178], [-9.436, 0.012, 4.994], [-9.436, 3.217, 4.994], [-6.291, 0.012, 4.994], [-6.291, 3.217, 4.994], [-3.145, 0.012, 4.994], [-3.145, 3.217, 4.994], [-1.573, 2.553, 5.912], [-1.575, 0.589, 5.901], [-7.865, 2.551, 5.904], [-7.867, 0.589, 5.895], [-4.717, 2.551, 5.903], [-4.714, 0.589, 5.894], [-4.71, 5.113, 7.712], [-7.874, 5.114, 7.713], [-1.585, 5.114, 7.721], [-4.714, 3.218, 7.713], [-7.87, 3.218, 7.718], [-1.577, 3.219, 7.732], [-6.289, 0.597, 8.577], [-6.289, 2.553, 8.624], [-0.02, 0.595, 8.617], [-3.156, 2.554, 8.644], [-9.433, 2.555, 8.641], [-3.146, 0.594, 8.642], [-6.284, 5.128, 10.381], [-0.025, 5.141, 10.438], [-6.276, 3.245, 10.418], [-3.184, 3.243, 10.458], [-3.167, 5.138, 10.483], [-9.405, 3.24, 10.46], [-7.864, 0.63, 11.205], [-4.744, 0.642, 11.279], [-7.77, 2.638, 11.486], [-4.784, 2.596, 11.495], [-1.591, 0.597, 11.426], [-1.581, 2.657, 11.626], [-5.128, 0.205, 13.188], [-7.895, 0.342, 13.243], [-3.485, 3.343, 13.684], [-9.17, 2.706, 13.722], [-1.505, 0.292, 13.973], [-6.295, 2.848, 14.408], [-3.964, 1.491, 15.289], [-8.732, 4.21, 15.542], [-1.591, 2.917, 15.486], [-6.274, 0.322, 15.591], [-8.671, 1.595, 16.49], [-3.925, 4.046, 16.544], [-6.887, 3.526, 17.234], [-2.197, 1.053, 17.113], [-5.203, 1.514, 17.916], [-0.552, 4.086, 17.98], [-7.595, 0.324, 18.825], [-2.887, 2.846, 18.869], [-0.52, 1.586, 19.049], [-5.233, 4.133, 19.07], [-7.614, 2.797, 19.998], [-2.87, 0.245, 19.993], [-4.555, 2.286, 20.734], [-9.256, 4.881, 20.744], [-6.287, 0.272, 21.376], [-1.556, 2.828, 21.394], [-8.657, 1.644, 22.422], [-3.929, 4.165, 22.357], [-6.308, 2.898, 22.501], [-1.575, 0.344, 22.533], [-8.623, 4.149, 23.598], [-3.874, 1.539, 23.592], [-6.849, 1.147, 24.194], [-2.268, 3.72, 24.254], [-5.301, 4.041, 24.788], [-0.646, 1.531, 24.895]]}}, {"contact_face": "(010)", "contact_strains_percent": [0.2, -5.9], "area_angstrom2": 48.1, "formula": "Al27Ga56Hf20N58", "electron_barrier_eV": 1.73, "hole_barrier_eV": 2.45, "interface_energy_J_per_m2": 0.86, "rough_electron_barrier_at_the_opposite_face_eV": 1.29, "k_mesh": [6, 4, 1], "largest_force_eV_per_angstrom": 0.104, "relaxation_settled": true, "thickest_mixed_layer_angstrom": 2.2, "contact_atoms": 46, "contact_atoms_over_3.6_angstrom_from_the_semiconductors": 30, "structure_from_the_learned_potential": {"lattice_angstrom": [[0.0, 5.098, 0.0], [-9.436, 0.0, 0.0], [-3.87, 0.201, 43.204]], "species": ["Ga", "Ga", "Ga", "Ga", "Hf", "Ga", "Ga", "Hf", "Hf", "Hf", "N", "Ga", "N", "Ga", "Ga", "N", "N", "N", "N", "Al", "Al", "N", "Al", "N", "N", "N", "Ga", "Ga", "Ga", "N", "N", "Al", "Al", "Al", "N", "N", "N", "N", "Ga", "Ga", "Ga", "Al", "N", "Al", "N", "Al", "N", "Ga", "N", "Ga", "N", "Ga", "N", "Al", "N", "Al", "N", "Al", "N", "Ga", "N", "Ga", "N", "Ga", "N", "Al", "N", "Al", "N", "Al", "N", "Ga", "N", "Ga", "N", "Ga", "N", "Al", "N", "Al", "N", "Al", "N", "Ga", "N", "Ga", "N", "Ga", "N", "Al", "N", "Al", "N", "Al", "N", "Ga", "N", "Ga", "N", "Ga", "N", "Al", "Al", "Al", "N", "N", "N", "N", "Ga", "N", "Ga", "N", "Ga", "Al", "Al", "Al", "N", "N", "N", "N", "N", "Ga", "N", "Ga", "Hf", "Hf", "Ga", "Hf", "Ga", "Ga", "Hf", "Ga", "Ga", "Ga", "Ga", "Hf", "Hf", "Ga", "Ga", "Hf", "Hf", "Ga", "Ga", "Ga", "Ga", "Hf", "Hf", "Ga", "Ga", "Hf", "Hf", "Ga", "Ga", "Ga", "Ga", "Hf", "Hf", "Ga", "Ga", "Hf", "Hf"], "cartesian_positions_angstrom": [[-8.19, 4.029, -17.108], [-1.048, 2.239, -17.021], [-3.399, 1.392, -16.927], [-5.91, 0.151, -16.863], [-5.691, 2.752, -16.082], [-2.539, 3.64, -15.669], [-8.394, 2.439, -15.246], [-7.717, 5.114, -14.443], [-1.416, 0.858, -14.396], [-4.554, 0.129, -14.426], [-4.744, 3.125, -14.168], [-0.336, 3.118, -13.241], [-9.395, 5.114, -13.213], [-6.37, 2.543, -13.211], [-3.094, 2.703, -13.165], [-6.208, 0.56, -13.136], [-3.047, 0.718, -13.103], [-6.315, 3.186, -11.403], [-3.152, 3.258, -11.35], [-6.269, 5.079, -11.331], [-3.124, 5.147, -11.313], [-0.015, 3.172, -11.315], [-9.418, 5.064, -11.289], [-7.846, 0.558, -10.453], [-4.713, 0.584, -10.441], [-1.552, 0.582, -10.433], [-4.73, 2.543, -10.448], [-7.873, 2.512, -10.446], [-1.581, 2.537, -10.413], [-4.725, 3.21, -8.648], [-7.862, 3.198, -8.647], [-7.856, 5.091, -8.611], [-4.715, 5.103, -8.609], [-1.569, 5.099, -8.6], [-1.58, 3.209, -8.622], [-6.289, 0.577, -7.722], [-9.429, 0.576, -7.723], [-3.146, 0.581, -7.72], [-6.293, 2.541, -7.715], [-9.434, 2.542, -7.712], [-3.153, 2.545, -7.71], [-6.29, 0.007, -5.893], [-6.291, 3.211, -5.913], [-3.145, 0.008, -5.891], [-3.148, 3.212, -5.91], [-9.434, 0.008, -5.892], [-9.436, 3.211, -5.911], [-7.864, 2.55, -4.994], [-7.864, 0.584, -4.994], [-4.718, 2.55, -4.994], [-4.718, 0.584, -4.994], [-1.573, 2.55, -4.994], [-1.573, 0.584, -4.994], [-4.718, 0.012, -3.178], [-4.718, 3.217, -3.178], [-1.573, 0.012, -3.178], [-1.573, 3.217, -3.178], [-7.864, 0.012, -3.178], [-7.864, 3.217, -3.178], [-6.291, 2.55, -2.27], [-6.291, 0.584, -2.27], [-3.145, 2.55, -2.27], [-3.145, 0.584, -2.27], [-9.436, 2.55, -2.27], [-9.436, 0.584, -2.27], [-3.145, 0.012, -0.454], [-3.145, 3.217, -0.454], [-9.436, 0.012, -0.454], [-9.436, 3.217, -0.454], [-6.291, 0.012, -0.454], [-6.291, 3.217, -0.454], [-4.718, 2.55, 0.454], [-4.718, 0.584, 0.454], [-1.573, 2.55, 0.454], [-1.573, 0.584, 0.454], [-7.864, 2.55, 0.454], [-7.864, 0.584, 0.454], [-1.573, 0.012, 2.27], [-1.573, 3.217, 2.27], [-7.864, 0.012, 2.27], [-7.864, 3.217, 2.27], [-4.718, 0.012, 2.27], [-4.718, 3.217, 2.27], [-3.145, 2.55, 3.178], [-3.145, 0.584, 3.178], [-9.436, 2.55, 3.178], [-9.436, 0.584, 3.178], [-6.291, 2.55, 3.178], [-6.291, 0.584, 3.178], [-9.436, 0.012, 4.994], [-9.436, 3.217, 4.994], [-6.291, 0.012, 4.994], [-6.291, 3.217, 4.994], [-3.145, 0.012, 4.994], [-3.145, 3.217, 4.994], [-1.571, 2.553, 5.89], [-1.57, 0.589, 5.908], [-7.863, 2.551, 5.892], [-7.864, 0.587, 5.908], [-4.72, 2.552, 5.889], [-4.723, 0.589, 5.906], [-7.863, 5.103, 7.704], [-4.73, 5.111, 7.703], [-1.563, 5.113, 7.705], [-4.721, 3.218, 7.725], [-7.862, 3.211, 7.73], [-1.564, 3.219, 7.73], [-3.15, 0.594, 8.589], [-3.145, 2.55, 8.598], [-9.419, 0.581, 8.638], [-9.432, 2.542, 8.615], [-6.309, 0.581, 8.64], [-6.286, 2.543, 8.617], [-3.147, 5.15, 10.378], [-6.317, 5.115, 10.436], [-9.425, 5.129, 10.447], [-3.144, 3.255, 10.442], [-6.284, 3.223, 10.46], [-9.413, 3.227, 10.478], [-1.575, 0.639, 11.216], [-4.726, 0.631, 11.248], [-7.838, 2.565, 11.395], [-7.881, 0.579, 11.448], [-4.7, 2.646, 11.437], [-1.592, 2.59, 11.638], [-4.83, 0.454, 13.306], [-6.337, 3.07, 13.569], [-7.909, 0.5, 13.598], [-2.23, 0.41, 13.774], [-9.138, 3.01, 13.846], [-3.384, 2.98, 14.646], [-0.869, 4.344, 15.603], [-5.751, 1.708, 15.6], [-0.939, 1.718, 15.717], [-5.709, 4.262, 15.722], [-8.114, 3.016, 16.677], [-3.39, 0.491, 16.633], [-2.411, 3.194, 17.397], [-7.156, 0.565, 17.336], [-0.346, 0.286, 18.145], [-5.092, 2.824, 18.092], [-0.292, 2.796, 19.03], [-5.018, 0.239, 19.027], [-7.375, 4.072, 19.258], [-2.664, 1.526, 19.217], [-2.719, 4.117, 20.179], [-7.42, 1.557, 20.17], [-4.734, 1.88, 20.874], [-0.067, 4.439, 20.887], [-1.059, 1.758, 21.618], [-5.744, 4.294, 21.639], [-8.05, 3.005, 22.51], [-3.337, 0.448, 22.577], [-3.344, 3.004, 22.698], [-8.072, 0.456, 22.658], [-1.039, 4.276, 23.676], [-5.788, 1.72, 23.614], [-4.696, 4.426, 24.517], [0.123, 1.882, 24.407], [-2.61, 1.64, 25.045], [-7.46, 4.195, 24.99]]}, "structure_relaxed_in_r2scan": {"lattice_angstrom": [[0.0, 5.098, 0.0], [-9.436, 0.0, 0.0], [-3.956, 0.2, 43.14]], "species": ["Ga", "Ga", "Ga", "Ga", "Hf", "Ga", "Ga", "Hf", "Hf", "Hf", "N", "Ga", "N", "Ga", "Ga", "N", "N", "N", "N", "Al", "Al", "N", "Al", "N", "N", "N", "Ga", "Ga", "Ga", "N", "N", "Al", "Al", "Al", "N", "N", "N", "N", "Ga", "Ga", "Ga", "Al", "N", "Al", "N", "Al", "N", "Ga", "N", "Ga", "N", "Ga", "N", "Al", "N", "Al", "N", "Al", "N", "Ga", "N", "Ga", "N", "Ga", "N", "Al", "N", "Al", "N", "Al", "N", "Ga", "N", "Ga", "N", "Ga", "N", "Al", "N", "Al", "N", "Al", "N", "Ga", "N", "Ga", "N", "Ga", "N", "Al", "N", "Al", "N", "Al", "N", "Ga", "N", "Ga", "N", "Ga", "N", "Al", "Al", "Al", "N", "N", "N", "N", "Ga", "N", "Ga", "N", "Ga", "Al", "Al", "Al", "N", "N", "N", "N", "N", "Ga", "N", "Ga", "Hf", "Hf", "Ga", "Hf", "Ga", "Ga", "Hf", "Ga", "Ga", "Ga", "Ga", "Hf", "Hf", "Ga", "Ga", "Hf", "Hf", "Ga", "Ga", "Ga", "Ga", "Hf", "Hf", "Ga", "Ga", "Hf", "Hf", "Ga", "Ga", "Ga", "Ga", "Hf", "Hf", "Ga", "Ga", "Hf", "Hf"], "cartesian_positions_angstrom": [[-8.106, 4.024, -17.089], [-1.03, 2.319, -17.05], [-3.323, 1.319, -16.845], [-5.872, 0.116, -16.839], [-5.617, 2.72, -16.082], [-2.561, 3.606, -15.656], [-8.413, 2.43, -15.285], [-7.717, 5.133, -14.439], [-1.39, 0.938, -14.427], [-4.527, 0.102, -14.382], [-4.869, 3.11, -14.098], [-0.265, 3.123, -13.216], [-9.426, 5.122, -13.211], [-6.494, 2.547, -13.212], [-3.119, 2.735, -13.211], [-6.203, 0.548, -13.126], [-3.007, 0.75, -13.101], [-6.328, 3.189, -11.369], [-3.153, 3.276, -11.361], [-6.276, 5.081, -11.34], [-3.118, 5.165, -11.332], [-0.008, 3.195, -11.271], [-9.424, 5.085, -11.305], [-7.849, 0.573, -10.437], [-4.708, 0.596, -10.437], [-1.556, 0.601, -10.418], [-4.732, 2.554, -10.48], [-7.872, 2.525, -10.429], [-1.591, 2.554, -10.433], [-4.724, 3.213, -8.648], [-7.864, 3.205, -8.615], [-7.86, 5.098, -8.618], [-4.714, 5.11, -8.626], [-1.572, 5.108, -8.611], [-1.584, 3.215, -8.614], [-6.287, 0.583, -7.716], [-9.432, 0.583, -7.712], [-3.147, 0.588, -7.713], [-6.288, 2.546, -7.72], [-9.441, 2.547, -7.716], [-3.157, 2.55, -7.72], [-6.29, 0.009, -5.901], [-6.289, 3.211, -5.904], [-3.146, 0.01, -5.9], [-3.148, 3.212, -5.903], [-9.435, 0.008, -5.898], [-9.437, 3.212, -5.9], [-7.864, 2.55, -4.994], [-7.864, 0.584, -4.994], [-4.718, 2.55, -4.994], [-4.718, 0.584, -4.994], [-1.573, 2.55, -4.994], [-1.573, 0.584, -4.994], [-4.718, 0.012, -3.178], [-4.718, 3.217, -3.178], [-1.573, 0.012, -3.178], [-1.573, 3.217, -3.178], [-7.864, 0.012, -3.178], [-7.864, 3.217, -3.178], [-6.291, 2.55, -2.27], [-6.291, 0.584, -2.27], [-3.145, 2.55, -2.27], [-3.145, 0.584, -2.27], [-9.436, 2.55, -2.27], [-9.436, 0.584, -2.27], [-3.145, 0.012, -0.454], [-3.145, 3.217, -0.454], [-9.436, 0.012, -0.454], [-9.436, 3.217, -0.454], [-6.291, 0.012, -0.454], [-6.291, 3.217, -0.454], [-4.718, 2.55, 0.454], [-4.718, 0.584, 0.454], [-1.573, 2.55, 0.454], [-1.573, 0.584, 0.454], [-7.864, 2.55, 0.454], [-7.864, 0.584, 0.454], [-1.573, 0.012, 2.27], [-1.573, 3.217, 2.27], [-7.864, 0.012, 2.27], [-7.864, 3.217, 2.27], [-4.718, 0.012, 2.27], [-4.718, 3.217, 2.27], [-3.145, 2.55, 3.178], [-3.145, 0.584, 3.178], [-9.436, 2.55, 3.178], [-9.436, 0.584, 3.178], [-6.291, 2.55, 3.178], [-6.291, 0.584, 3.178], [-9.436, 0.012, 4.994], [-9.436, 3.217, 4.994], [-6.291, 0.012, 4.994], [-6.291, 3.217, 4.994], [-3.145, 0.012, 4.994], [-3.145, 3.217, 4.994], [-1.57, 2.553, 5.909], [-1.569, 0.59, 5.896], [-7.863, 2.551, 5.911], [-7.864, 0.588, 5.893], [-4.718, 2.552, 5.907], [-4.721, 0.59, 5.893], [-7.865, 5.111, 7.71], [-4.726, 5.117, 7.714], [-1.564, 5.119, 7.716], [-4.714, 3.221, 7.719], [-7.86, 3.216, 7.726], [-1.561, 3.223, 7.725], [-3.146, 0.602, 8.582], [-3.14, 2.557, 8.63], [-9.422, 0.594, 8.623], [-9.431, 2.555, 8.648], [-6.308, 0.594, 8.612], [-6.279, 2.554, 8.644], [-3.152, 5.157, 10.4], [-6.316, 5.127, 10.433], [-9.429, 5.135, 10.453], [-3.12, 3.264, 10.433], [-6.263, 3.237, 10.452], [-9.402, 3.241, 10.472], [-1.574, 0.669, 11.217], [-4.736, 0.657, 11.207], [-7.822, 2.585, 11.419], [-7.882, 0.594, 11.408], [-4.664, 2.674, 11.502], [-1.588, 2.611, 11.683], [-4.854, 0.423, 13.261], [-6.36, 3.035, 13.578], [-7.916, 0.467, 13.545], [-2.257, 0.359, 13.666], [-9.052, 2.994, 13.859], [-3.426, 2.958, 14.537], [-0.913, 4.323, 15.524], [-5.725, 1.684, 15.578], [-0.979, 1.699, 15.589], [-5.717, 4.255, 15.671], [-8.142, 2.991, 16.646], [-3.391, 0.466, 16.581], [-2.403, 3.165, 17.333], [-7.136, 0.58, 17.341], [-0.347, 0.299, 18.037], [-5.106, 2.844, 18.056], [-0.313, 2.797, 18.994], [-5.013, 0.25, 18.983], [-7.396, 4.072, 19.218], [-2.653, 1.514, 19.157], [-2.734, 4.114, 20.141], [-7.428, 1.57, 20.135], [-4.723, 1.874, 20.833], [-0.077, 4.445, 20.83], [-1.085, 1.744, 21.556], [-5.767, 4.275, 21.566], [-8.081, 2.989, 22.467], [-3.353, 0.43, 22.541], [-3.366, 2.99, 22.673], [-8.102, 0.436, 22.63], [-1.057, 4.261, 23.63], [-5.835, 1.701, 23.569], [-4.696, 4.444, 24.441], [0.086, 1.862, 24.361], [-2.662, 1.633, 25.024], [-7.456, 4.159, 24.95]]}}, {"contact_face": "(010)", "contact_strains_percent": [0.2, -5.9], "area_angstrom2": 48.1, "formula": "Al27Ga55Hf19N57", "electron_barrier_eV": 1.42, "hole_barrier_eV": 2.76, "interface_energy_J_per_m2": 1.07, "rough_electron_barrier_at_the_opposite_face_eV": 1.57, "k_mesh": [6, 4, 1], "largest_force_eV_per_angstrom": 0.1, "relaxation_settled": true, "thickest_mixed_layer_angstrom": 2.1, "contact_atoms": 44, "contact_atoms_over_3.6_angstrom_from_the_semiconductors": 29, "structure_from_the_learned_potential": {"lattice_angstrom": [[0.0, 5.098, 0.0], [-9.436, 0.0, 0.0], [1.672, -0.707, 42.666]], "species": ["Ga", "Ga", "Ga", "Ga", "Ga", "Hf", "Hf", "Hf", "Ga", "Ga", "N", "N", "Ga", "N", "N", "N", "Al", "Al", "N", "Al", "N", "Ga", "N", "N", "Ga", "Ga", "N", "Al", "Al", "N", "Al", "N", "N", "N", "N", "Ga", "Ga", "Ga", "Al", "N", "Al", "N", "Al", "N", "Ga", "N", "Ga", "N", "Ga", "N", "Al", "N", "Al", "N", "Al", "N", "Ga", "N", "Ga", "N", "Ga", "N", "Al", "N", "Al", "N", "Al", "N", "Ga", "N", "Ga", "N", "Ga", "N", "Al", "N", "Al", "N", "Al", "N", "Ga", "N", "Ga", "N", "Ga", "N", "Al", "N", "Al", "N", "Al", "N", "Ga", "N", "Ga", "N", "Ga", "N", "Al", "Al", "Al", "N", "N", "N", "N", "Ga", "N", "Ga", "N", "Ga", "Al", "Al", "Al", "N", "N", "N", "N", "N", "Ga", "Ga", "N", "Hf", "Hf", "Ga", "Hf", "Ga", "Ga", "Hf", "Ga", "Ga", "Ga", "Ga", "Hf", "Hf", "Ga", "Ga", "Hf", "Hf", "Ga", "Ga", "Ga", "Ga", "Hf", "Hf", "Ga", "Ga", "Hf", "Hf", "Ga", "Ga", "Ga", "Ga", "Hf", "Hf", "Ga", "Ga", "Hf", "Hf"], "cartesian_positions_angstrom": [[-6.754, 4.937, -16.679], [-4.491, 1.458, -16.516], [-9.253, 4.339, -16.518], [-2.131, 2.534, -16.229], [-7.606, 3.174, -15.015], [-1.606, 4.982, -14.353], [-4.775, 4.836, -14.366], [-7.868, 0.672, -14.277], [-3.192, 2.594, -13.28], [-0.323, 2.72, -13.227], [-3.212, 0.528, -13.202], [-0.124, 0.686, -13.121], [-5.912, 2.613, -13.159], [-6.183, 0.636, -13.105], [-0.007, 3.228, -11.37], [-3.145, 3.182, -11.367], [-3.157, 5.082, -11.335], [-0.021, 5.118, -11.313], [-6.273, 3.208, -11.35], [-6.275, 5.096, -11.298], [-7.866, 0.582, -10.46], [-7.867, 2.545, -10.475], [-1.592, 0.579, -10.441], [-4.709, 0.572, -10.424], [-1.581, 2.543, -10.434], [-4.699, 2.534, -10.41], [-7.864, 3.207, -8.656], [-7.865, 5.1, -8.619], [-1.578, 5.1, -8.61], [-1.574, 3.208, -8.632], [-4.714, 5.098, -8.598], [-4.715, 3.207, -8.617], [-0.0, 0.58, -7.726], [-6.295, 0.578, -7.723], [-3.144, 0.58, -7.711], [-9.432, 2.546, -7.721], [-6.298, 2.544, -7.718], [-3.141, 2.543, -7.704], [-6.292, 0.008, -5.895], [-6.293, 3.211, -5.911], [-3.144, 0.008, -5.89], [-3.145, 3.212, -5.903], [-9.435, 0.009, -5.898], [-9.436, 3.211, -5.913], [-7.864, 2.55, -4.994], [-7.864, 0.584, -4.994], [-4.718, 2.55, -4.994], [-4.718, 0.584, -4.994], [-1.573, 2.55, -4.994], [-1.573, 0.584, -4.994], [-4.718, 0.012, -3.178], [-4.718, 3.217, -3.178], [-1.573, 0.012, -3.178], [-1.573, 3.217, -3.178], [-7.864, 0.012, -3.178], [-7.864, 3.217, -3.178], [-6.291, 2.55, -2.27], [-6.291, 0.584, -2.27], [-3.145, 2.55, -2.27], [-3.145, 0.584, -2.27], [-9.436, 2.55, -2.27], [-9.436, 0.584, -2.27], [-3.145, 0.012, -0.454], [-3.145, 3.217, -0.454], [-9.436, 0.012, -0.454], [-9.436, 3.217, -0.454], [-6.291, 0.012, -0.454], [-6.291, 3.217, -0.454], [-4.718, 2.55, 0.454], [-4.718, 0.584, 0.454], [-1.573, 2.55, 0.454], [-1.573, 0.584, 0.454], [-7.864, 2.55, 0.454], [-7.864, 0.584, 0.454], [-1.573, 0.012, 2.27], [-1.573, 3.217, 2.27], [-7.864, 0.012, 2.27], [-7.864, 3.217, 2.27], [-4.718, 0.012, 2.27], [-4.718, 3.217, 2.27], [-3.145, 2.55, 3.178], [-3.145, 0.584, 3.178], [-9.436, 2.55, 3.178], [-9.436, 0.584, 3.178], [-6.291, 2.55, 3.178], [-6.291, 0.584, 3.178], [-9.436, 0.012, 4.994], [-9.436, 3.217, 4.994], [-6.291, 0.012, 4.994], [-6.291, 3.217, 4.994], [-3.145, 0.012, 4.994], [-3.145, 3.217, 4.994], [-1.575, 2.553, 5.888], [-1.577, 0.589, 5.908], [-7.862, 2.552, 5.888], [-7.86, 0.589, 5.907], [-4.718, 2.551, 5.893], [-4.717, 0.587, 5.911], [-4.713, 5.104, 7.708], [-7.851, 5.11, 7.703], [-1.583, 5.112, 7.704], [-7.862, 3.217, 7.724], [-1.583, 3.219, 7.727], [-4.715, 3.211, 7.733], [-9.437, 0.592, 8.591], [-0.003, 2.549, 8.591], [-6.272, 0.581, 8.636], [-6.294, 2.542, 8.613], [-3.156, 0.58, 8.651], [-3.146, 2.543, 8.619], [-0.002, 5.145, 10.376], [-6.261, 5.113, 10.43], [-3.15, 5.127, 10.462], [-0.01, 3.248, 10.435], [-6.3, 3.221, 10.454], [-3.157, 3.224, 10.484], [-7.857, 0.621, 11.229], [-1.564, 0.62, 11.28], [-4.742, 2.568, 11.391], [-7.886, 2.631, 11.425], [-4.703, 0.585, 11.441], [-1.544, 2.606, 11.663], [-7.79, 0.415, 13.284], [-6.272, 3.002, 13.553], [-4.71, 0.536, 13.59], [-1.008, 0.179, 13.611], [-3.452, 3.15, 13.827], [-9.231, 2.874, 14.607], [-2.33, 1.552, 15.435], [-6.909, 4.208, 15.612], [-6.87, 1.651, 15.645], [-2.193, 4.172, 15.79], [-9.236, 0.322, 16.571], [-4.497, 2.889, 16.628], [-5.428, 0.248, 17.268], [-0.762, 2.68, 17.361], [-7.519, 3.069, 18.058], [-2.82, 0.548, 18.086], [-7.584, 0.56, 18.974], [-2.879, 3.128, 18.972], [-0.505, 4.385, 19.154], [-5.23, 1.829, 19.193], [-5.192, 4.342, 20.124], [-0.455, 1.794, 20.137], [-3.13, 1.485, 20.826], [-7.876, 4.03, 20.824], [-6.84, 1.629, 21.575], [-2.106, 4.171, 21.544], [-9.244, 0.376, 22.522], [-4.52, 2.902, 22.504], [-4.509, 0.351, 22.623], [-9.264, 2.933, 22.666], [-6.809, 4.197, 23.532], [-2.099, 1.588, 23.578], [-3.136, 3.969, 24.403], [-8.001, 1.543, 24.476], [-5.248, 1.665, 24.967], [-0.485, 4.374, 25.061]]}, "structure_relaxed_in_r2scan": {"lattice_angstrom": [[0.0, 5.098, 0.0], [-9.436, 0.0, 0.0], [1.635, -0.741, 42.587]], "species": ["Ga", "Ga", "Ga", "Ga", "Ga", "Hf", "Hf", "Hf", "Ga", "Ga", "N", "N", "Ga", "N", "N", "N", "Al", "Al", "N", "Al", "N", "Ga", "N", "N", "Ga", "Ga", "N", "Al", "Al", "N", "Al", "N", "N", "N", "N", "Ga", "Ga", "Ga", "Al", "N", "Al", "N", "Al", "N", "Ga", "N", "Ga", "N", "Ga", "N", "Al", "N", "Al", "N", "Al", "N", "Ga", "N", "Ga", "N", "Ga", "N", "Al", "N", "Al", "N", "Al", "N", "Ga", "N", "Ga", "N", "Ga", "N", "Al", "N", "Al", "N", "Al", "N", "Ga", "N", "Ga", "N", "Ga", "N", "Al", "N", "Al", "N", "Al", "N", "Ga", "N", "Ga", "N", "Ga", "N", "Al", "Al", "Al", "N", "N", "N", "N", "Ga", "N", "Ga", "N", "Ga", "Al", "Al", "Al", "N", "N", "N", "N", "N", "Ga", "Ga", "N", "Hf", "Hf", "Ga", "Hf", "Ga", "Ga", "Hf", "Ga", "Ga", "Ga", "Ga", "Hf", "Hf", "Ga", "Ga", "Hf", "Hf", "Ga", "Ga", "Ga", "Ga", "Hf", "Hf", "Ga", "Ga", "Hf", "Hf", "Ga", "Ga", "Ga", "Ga", "Hf", "Hf", "Ga", "Ga", "Hf", "Hf"], "cartesian_positions_angstrom": [[-6.666, 4.982, -16.663], [-4.467, 1.493, -16.486], [-9.204, 4.351, -16.468], [-2.164, 2.599, -16.221], [-7.496, 3.209, -15.015], [-1.64, 4.921, -14.316], [-4.789, 4.73, -14.386], [-7.864, 0.702, -14.288], [-3.219, 2.58, -13.296], [-0.279, 2.729, -13.239], [-3.243, 0.573, -13.2], [-0.118, 0.687, -13.121], [-5.95, 2.596, -13.128], [-6.206, 0.623, -13.092], [0.0, 3.236, -11.357], [-3.145, 3.2, -11.373], [-3.164, 5.101, -11.356], [-0.021, 5.127, -11.326], [-6.276, 3.216, -11.316], [-6.281, 5.104, -11.301], [-7.871, 0.589, -10.441], [-7.87, 2.549, -10.467], [-1.595, 0.592, -10.438], [-4.71, 0.586, -10.416], [-1.58, 2.555, -10.452], [-4.695, 2.545, -10.415], [-7.865, 3.211, -8.637], [-7.868, 5.106, -8.622], [-1.58, 5.108, -8.623], [-1.574, 3.213, -8.629], [-4.714, 5.106, -8.606], [-4.712, 3.213, -8.608], [-0.004, 0.585, -7.72], [-6.295, 0.584, -7.716], [-3.144, 0.586, -7.706], [-9.436, 2.549, -7.724], [-6.296, 2.547, -7.72], [-3.139, 2.547, -7.708], [-6.292, 0.009, -5.899], [-6.292, 3.212, -5.903], [-3.144, 0.009, -5.895], [-3.144, 3.213, -5.897], [-9.437, 0.009, -5.902], [-9.436, 3.212, -5.906], [-7.864, 2.55, -4.994], [-7.864, 0.584, -4.994], [-4.718, 2.55, -4.994], [-4.718, 0.584, -4.994], [-1.573, 2.55, -4.994], [-1.573, 0.584, -4.994], [-4.718, 0.012, -3.178], [-4.718, 3.217, -3.178], [-1.573, 0.012, -3.178], [-1.573, 3.217, -3.178], [-7.864, 0.012, -3.178], [-7.864, 3.217, -3.178], [-6.291, 2.55, -2.27], [-6.291, 0.584, -2.27], [-3.145, 2.55, -2.27], [-3.145, 0.584, -2.27], [-9.436, 2.55, -2.27], [-9.436, 0.584, -2.27], [-3.145, 0.012, -0.454], [-3.145, 3.217, -0.454], [-9.436, 0.012, -0.454], [-9.436, 3.217, -0.454], [-6.291, 0.012, -0.454], [-6.291, 3.217, -0.454], [-4.718, 2.55, 0.454], [-4.718, 0.584, 0.454], [-1.573, 2.55, 0.454], [-1.573, 0.584, 0.454], [-7.864, 2.55, 0.454], [-7.864, 0.584, 0.454], [-1.573, 0.012, 2.27], [-1.573, 3.217, 2.27], [-7.864, 0.012, 2.27], [-7.864, 3.217, 2.27], [-4.718, 0.012, 2.27], [-4.718, 3.217, 2.27], [-3.145, 2.55, 3.178], [-3.145, 0.584, 3.178], [-9.436, 2.55, 3.178], [-9.436, 0.584, 3.178], [-6.291, 2.55, 3.178], [-6.291, 0.584, 3.178], [-9.436, 0.012, 4.994], [-9.436, 3.217, 4.994], [-6.291, 0.012, 4.994], [-6.291, 3.217, 4.994], [-3.145, 0.012, 4.994], [-3.145, 3.217, 4.994], [-1.575, 2.553, 5.901], [-1.576, 0.59, 5.901], [-7.863, 2.552, 5.9], [-7.861, 0.589, 5.899], [-4.718, 2.552, 5.905], [-4.715, 0.588, 5.901], [-4.713, 5.109, 7.712], [-7.855, 5.114, 7.711], [-1.582, 5.114, 7.712], [-7.867, 3.218, 7.719], [-1.583, 3.22, 7.723], [-4.719, 3.214, 7.729], [-9.441, 0.598, 8.588], [-0.005, 2.552, 8.616], [-6.272, 0.59, 8.614], [-6.302, 2.55, 8.636], [-3.152, 0.59, 8.641], [-3.147, 2.553, 8.639], [0.008, 5.145, 10.392], [-6.262, 5.12, 10.427], [-3.152, 5.128, 10.464], [-0.031, 3.252, 10.427], [-6.318, 3.229, 10.45], [-3.168, 3.234, 10.47], [-7.847, 0.644, 11.198], [-1.562, 0.629, 11.292], [-4.754, 2.581, 11.399], [-7.92, 2.661, 11.493], [-4.701, 0.595, 11.411], [-1.55, 2.62, 11.689], [-7.752, 0.403, 13.243], [-6.223, 3.002, 13.563], [-4.683, 0.514, 13.555], [-0.966, 0.198, 13.498], [-3.54, 3.1, 13.814], [-9.168, 2.89, 14.505], [-2.253, 1.58, 15.343], [-6.926, 4.206, 15.58], [-6.841, 1.636, 15.601], [-2.172, 4.205, 15.637], [-9.22, 0.334, 16.513], [-4.463, 2.901, 16.583], [-5.457, 0.214, 17.288], [-0.78, 2.698, 17.294], [-7.508, 3.046, 18.01], [-2.819, 0.526, 17.968], [-7.594, 0.548, 18.934], [-2.863, 3.119, 18.93], [-0.505, 4.384, 19.098], [-5.215, 1.832, 19.148], [-5.184, 4.325, 20.103], [-0.451, 1.783, 20.104], [-3.138, 1.478, 20.766], [-7.876, 4.023, 20.785], [-6.807, 1.635, 21.519], [-2.08, 4.184, 21.477], [-9.228, 0.382, 22.492], [-4.486, 2.903, 22.48], [-4.486, 0.355, 22.584], [-9.232, 2.942, 22.641], [-6.787, 4.193, 23.515], [-2.063, 1.604, 23.527], [-3.093, 4.018, 24.313], [-8.0, 1.547, 24.43], [-5.249, 1.688, 24.918], [-0.457, 4.4, 25.053]]}}], "notes_on_the_results": {"notes": ["in all of its cells the two crystals have mixed, so the interface isn't abrupt: the barrier there is that of the mixed layer found, and not of the contact's own crystal and face, and the interface energy includes the heat of that reaction, as far as this thin cell and short search let it go", "the search could add or remove atoms at the chemical potentials given, as if from a reservoir, and the interface energy includes what that gained; had the two crystals been their only source, with pure elements left over or the alloy's proportions shifted, the same cells would give 1.36 J/m², or less if those elements reacted in turn"]}, "run_times": ["structure search with the learned potential PET-MAD, 3 runs (158 to 162 atoms): 557 to 813 s each on 16 vCPUs (AMD EPYC, Intel Xeon).", "r²SCAN relaxation in our DFT code, 3 runs (158 to 162 atoms): 374 to 1,044 s each on 16 vCPUs (AMD EPYC, Intel Xeon).", "r²SCAN single point in our DFT code (162 atoms): 1,586 s on 16 vCPUs (AMD EPYC).", "r²SCAN single point in our DFT code, 2 runs (158 to 161 atoms): 247 to 323 s each on 16 vCPUs (AMD EPYC)."]}